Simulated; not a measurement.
{"series": "dissociative adsorption, as the site changes (reaction: Mg(C₅H₅)₂(g) → MgC₅H₅* + C₅H₅*; crystal: GaAs; face: (110); cover of the other sites: none)", "what_changes": "the site", "about": "These values are gathered from the members' own records, and the series may have further members that aren't given here. A pair of members is compared in the methods that have both. The methods disagree on it if two put it in opposite orders, each by more than any stated margin, and it's otherwise too close to tell if one is within that margin. Signs are counted likewise. A percentage is null where the mean size is within the margin. Agreement between methods doesn't show that they're right.", "quantities": [{"quantity": "the adsorption energy, in eV", "methods_and_checks": ["Plane-wave PAW DFT on slabs in the DFT code, with no zero-point terms. A learned potential proposed the structures, r²SCAN+rVV10 converged them, and any other method is a single point on those. This sort of step missed our check against measurements. Against 3 measured activation energies of hydrides' and HCl's sticking on Si(001) and Ge(001), with zero-point terms added and the lowest of our mechanisms for each, r²SCAN+rVV10 was off by 0.33 eV on average (98% of their mean size), and too low in each. On the same structures the error was 0.26 eV (77%) in HSE06-D3(BJ), 0.21 eV (62%) in rev-vdW-DF2, 0.19 eV (57%) in RPBE. An apparent activation energy of sticking is only a rough measure of the saddle's energy from the gas. RPBE has no dispersion term, so can put a state that dispersion binds, as it does a large adsorbed molecule, far too high. The methods' agreement is therefore also counted without it."], "members": [{"member": "at two bonded surface atoms (bare Ga and bare As)", "note": "Its own record lists a doubt.", "r²SCAN+rVV10": -0.81, "HSE06-D3(BJ)": -0.98, "rev-vdW-DF2": -0.66, "RPBE": 0.31, "ωB97M-V": -0.88}, {"member": "at two top atoms that face each other across a trough (bare Ga and bare As)", "note": "Its own record lists a doubt.", "r²SCAN+rVV10": -0.91, "HSE06-D3(BJ)": -1.2, "rev-vdW-DF2": -0.75, "RPBE": 0.43}], "agreement": {"margin": 0.03, "all methods but RPBE": {"on_each_member's_sign": {"agree": 2, "disagree": 0}, "on_each_pair's_order": {"agree": 1, "disagree": 0}}, "all methods": {"on_each_member's_sign": {"agree": 0, "disagree": 2}, "on_each_pair's_order": {"agree": 0, "disagree": 1}}, "HSE06-D3(BJ) against r²SCAN+rVV10": {"on_each_member's_sign": {"agree": 2, "disagree": 0}, "on_each_pair's_order": {"agree": 1, "disagree": 0}, "mean_difference": -0.23, "mean_absolute_difference_as_percent_of_the_mean_size": 26.7, "mean_absolute_difference_in_changes_between_members_as_percent_of_their_mean_size": 120.0}, "rev-vdW-DF2 against r²SCAN+rVV10": {"on_each_member's_sign": {"agree": 2, "disagree": 0}, "on_each_pair's_order": {"agree": 1, "disagree": 0}, "mean_difference": 0.155, "mean_absolute_difference_as_percent_of_the_mean_size": 18.0, "mean_absolute_difference_in_changes_between_members_as_percent_of_their_mean_size": 10.0}, "RPBE against r²SCAN+rVV10": {"on_each_member's_sign": {"agree": 0, "disagree": 2}, "on_each_pair's_order": {"agree": 0, "disagree": 1}, "mean_difference": 1.23, "mean_absolute_difference_as_percent_of_the_mean_size": 143.0, "mean_absolute_difference_in_changes_between_members_as_percent_of_their_mean_size": 220.0}}}]}